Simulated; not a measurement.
{"formula": "Bi2TiO5", "space_group": "C2/c", "property": "electronic permittivity and Born charges", "method": {"name": "HSE06 perturbation theory, with the ions held, on the structure from r²SCAN", "program": "dft", "known_error": "In our tests of HSE06 on 19 crystals without moments, the electronic permittivity was typically 2% from the measured one, and at worst 35% too low."}, "notes": ["The indices and the reflectance, at normal incidence, hold well below the gap and above the vibrations, and the polarisability is by Clausius and Mossotti's relation. A single permittivity is a mean over directions, and the single index and the reflectance follow from the mean electronic permittivity. The principal indices are listed lowest first, and the birefringence is their spread.", "Tensors have x along a and y in the plane of a and b, and a Born tensor is that of the atom at its site's listed position, with a row for each direction of the field. An element's sites are numbered in the structure's order.", "The structure's stability wasn't tested in HSE06.", "The values leave out spin–orbit coupling.", "The remaining notes are on the crystal's structure and ground state.", "With spin–orbit coupling a gap in r²SCAN is usually too narrow, so it needn't be nearer the real one than the gap without."], "caution": "The crystal's structure or ground state is in some doubt; see the notes after the results.", "structure": {"cell": {"a": 15.496, "b": 7.075, "c": 11.211, "beta": 122.57}, "sites": [["Bi", "8f", 0.0436, 0.2432, 0.4905], ["Bi", "8f", 0.1399, 0.1186, 0.845], ["Ti", "8f", 0.1855, 0.4034, 0.3132], ["O", "8f", 0.0255, 0.0943, 0.9123], ["O", "8f", 0.0891, 0.5156, 0.1498], ["O", "8f", 0.1258, 0.188, 0.3228], ["O", "8f", 0.1924, 0.1357, 0.6713], ["O", "8f", 0.2101, 0.4428, 0.9583]], "relaxed_in": "r²SCAN", "starting_structure": "a calculated one from the Alexandria database"}, "values": {"electronic_permittivity": 4.73, "refractive_index": 2.18, "principal_refractive_indices": [2.166, 2.173, 2.19], "birefringence": 0.024, "reflectance_below_the_gap": 0.137, "electronic_polarisability_Å3_per_formula_unit": 17.1, "electronic_permittivity_tensor": [[4.71, 0, 0.04], [0, 4.72, 0], [0.04, 0, 4.77]], "born_charges_e": [{"site": "Bi1", "mean": 4.53, "tensor": [[3.85, -0.09, 0.16], [-0.14, 4.91, 0.02], [-0.02, 0.35, 4.83]]}, {"site": "Bi2", "mean": 4.67, "tensor": [[4.57, 0.37, -0.25], [0.47, 4.69, 0.32], [0.21, 0.1, 4.75]]}, {"site": "Ti", "mean": 4.37, "tensor": [[4.7, 0.3, 0.69], [0.09, 4.27, 0.07], [0.14, -0.04, 4.14]]}, {"site": "O1", "mean": -2.8, "tensor": [[-3.85, 0.58, 0.92], [0.64, -2.23, -0.1], [0.67, 0.45, -2.31]]}, {"site": "O2", "mean": -2.75, "tensor": [[-1.23, -0.01, -1.06], [-0.13, -3.14, 1.42], [-0.79, 1.09, -3.88]]}, {"site": "O3", "mean": -2.74, "tensor": [[-2.16, -1.22, 0.38], [-1.11, -4.47, 0.34], [0.35, 0.38, -1.6]]}, {"site": "O4", "mean": -2.71, "tensor": [[-4.68, 0.66, -0.26], [0.66, -1.15, 0.5], [-0.11, 0.36, -2.3]]}, {"site": "O5", "mean": -2.57, "tensor": [[-1.2, -0.22, -0.58], [-0.42, -2.87, 0.75], [-0.45, 1.07, -3.63]]}]}, "ground_state": {"method": "r²SCAN", "program": "dft", "energy_above_hull_meV_per_atom": 62, "magnetic_order": "none"}, "notes_on_the_results": {"notes": ["The remaining notes are on the crystal's structure and ground state.", "Another structure of this formula, one from the Materials Project in space group Cmc2_1, lies 49 meV per atom below the crystal.", "The ground state's band edges weren't searched for again with spin–orbit coupling, so its gap with that may be too wide.", "Without spin–orbit coupling, a wide gap in r²SCAN of an oxide of Bi is typically within about 10% of the measured edge of absorption."]}, "run_times": {"this_property": ["HSE06 single point (32 atoms, 9 k-points): 18 s on 16 vCPUs (AMD EPYC).", "HSE06 DFPT permittivity and Born charges with their ground state (32 atoms, 9 k-points, further k-points of its own for the field's response): 56 s on 32 vCPUs (AMD EPYC).", "Together these used 35 vCPU-minutes."]}}